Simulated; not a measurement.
{"formula": "Fe2TcI8", "space_group": "C2/m", "property": "relaxed structure and formation energy", "method": {"name": "r²SCAN+U+rVV10 (U = 2.5 eV on Fe)", "program": "our DFT code", "known_error": "On oxides and halides with a U in our tests, it missed measured formation enthalpies by 0.03 eV per atom and volumes by 2% on average. Its competing phases and elements may have used any of our builds. Put on one zero, their energies agreed within 0.13 meV per atom in nine of ten, but about one magnetic run in fifty ended in another state."}, "notes": ["The values with spin–orbit coupling rest on a further run, with no atom moved and the spins started along c. All the others leave it out. In our tests on six compounds, our DFT code and VASP differed by 0.01 eV per atom on average in the coupling's effect on the formation energy.", "The hull is built from a list of measured and predicted phases of these elements, in the same method. Most of those were relaxed by a learned potential and then loosely by DFT, which in a few left the potential's cell as it was.", "The energies of the metals with a U, and of O₂, F₂ and Cl₂, each have a shift that is fitted to measured formation enthalpies.", "The density takes Tc's mass number as 98.", "A label such as I1 counts that element's sites, in the structure's order.", "The formation energy is relative to Fe's fitted energy, hcp Tc and solid I₂.", "Our list of phases has no other structure of this formula, so none was compared.", "Technetium has no stable isotope, so this crystal is radioactive.", "Its gap is called direct or indirect in the zone of the magnetic cell, which is twice as large as the crystal's primitive cell and folds its bands.", "With spin–orbit coupling a gap in r²SCAN+U+rVV10 is usually too narrow, so it needn't be nearer the real one than the gap without.", "r²SCAN+U+rVV10 can choose the wrong magnetic order, or give one to a crystal that really has none."], "caution": "Some of these results are doubtful; see the notes after them.", "values": {"formation_energy_eV_per_atom": -0.263, "energy_above_hull_meV_per_atom": 70, "band_gap_eV": 0.8, "gap_is_direct": true, "least_direct_gap_eV": 0.8, "density_g_per_cm3": 4.97, "volume_Å3_per_atom": 37.18, "magnetic_order": "antiferromagnetic", "kind_of_order_is_decided_in_this_method": false, "net_moment_μB_per_formula_unit": 0.0, "formation_energy_with_spin_orbit_eV_per_atom": -0.25, "band_gap_with_spin_orbit_eV": 0.58, "dimensions_of_bonding": 1, "is_polar": false, "nearest_neighbours_Å": {"Fe–I": 2.55, "Tc–I": 2.74}, "neighbours": {"Fe": "4 I (1 at 2.55, 1 at 2.65 and 2 at 2.70 Å) [FeI₄ tetrahedron, angles 92 to 116°]", "Tc": "6 I (4 at 2.74 and 2 at 2.76 Å) [TcI₆ octahedron]", "I1": "1 Fe at 2.65 Å and 1 Tc at 2.76 Å (Fe–I–Tc 120°)", "I2": "1 Fe at 2.55 Å", "I3": "1 Fe at 2.70 Å and 1 Tc at 2.74 Å (Fe–I–Tc 88°)"}, "shortest_distances_of_other_pairs_Å": {"Fe–Tc": 3.76}, "lowest_mixture_of_other_formulas": [{"formula": "FeI2", "space_group": "C2/m", "share_of_atoms": 0.545, "formation_energy_eV_per_atom": -0.431, "structure_is_from": "the Materials Project"}, {"formula": "TcI4", "space_group": "Pbca", "share_of_atoms": 0.455, "formation_energy_eV_per_atom": -0.215, "structure_is_by_analogy": true}], "energy_above_that_mixture_meV_per_atom": 70}, "structure": {"cell": {"a": 14.518, "b": 8.217, "c": 6.858, "beta": 89.13}, "sites": [["Fe", "4i", 0.1683, 0, 0.5769], ["Tc", "2a", 0, 0, 0], ["I", "4i", 0.1662, 0, 0.1905], ["I", "4i", 0.3357, 0, 0.6843], ["I", "8j", 0.0701, 0.2364, 0.7573]], "relaxed_in": "r²SCAN+U+rVV10 (U = 2.5 eV on Fe)", "before_relaxation": {"source": "a calculated one from the Alexandria database", "space_group": "C2/m", "cell": {"a": 12.919, "b": 11.08, "c": 6.687, "beta": 92.97}, "sites": [["Fe", "4i", 0.1813, 0, 0.6446], ["Tc", "2a", 0, 0, 0], ["I", "4i", 0.1779, 0, 0.2509], ["I", "4i", 0.3722, 0, 0.732], ["I", "8j", 0.0849, 0.1838, 0.7814]]}}, "notes_on_the_results": {"notes": ["DFT reaches this structure both by itself and after a learned potential has taken the relaxation's first steps. No distortion of lower symmetry was looked for, except any that an order of spins or orbitals brings, so the crystal may be unstable against one.", "The crystal's relaxation moved far from the starting structure.", "Through its 4 I, Fe shares an edge with 1 Tc, and a corner with 1 Tc. Through its 6 I, Tc shares edges with 2 Fe, and corners with 2 Fe.", "The strongest bonds, judged by their lengths, form chains, and the shortest contact between those is I–I at 3.95 Å.", "The magnetic order is undecided, since the lowest states are too close to rank with confidence.", "The gap depends on the order: in r²SCAN+U+rVV10 and on the same k-points, another state, with a net moment of 5.0 μB per formula unit, has a gap that is 0.14 eV narrower.", "In its magnetic order, a distortion strains the crystal by up to 0.2% and shifts atoms by up to 0.02 Å, which is averaged out in the structure that is given.", "Occupations of the d shells' natural orbitals, out of 1 for each spin, with U = 2.5 eV on Fe: Fe, majority 1.00 × 3, 0.99 × 2 and minority 0.98, 0.14, 0.11, 0.09, 0.05.", "The electrons with a U may settle in several states, and this is the lowest that a search found in this cell.", "Its band edges weren't searched for again with spin–orbit coupling, so its gap with that may be too wide.", "The crystal has moments on Tc, which has no U, and in our tests on such compounds the gap in r²SCAN+U+rVV10 was typically a third of HSE06's."]}, "run_times": {"relaxation_and_ground_state": ["The learned potential PET-OMat, first guess at the structure, which DFT may not use (11 atoms): 8 s on 4 vCPUs (Intel Xeon).", "Our DFT code, r²SCAN+U+rVV10 single point, 11 runs (11 atoms): from 12 s (30 k-points, light settings) to 60 s (30 k-points, spin-polarised) on 4 vCPUs (Intel Xeon), summing to 7.1 min.", "Our DFT code, r²SCAN+U+rVV10 single point, 22 runs (spin-polarised): from 10 s (11 atoms, 48 k-points, light settings) to 65 s (22 atoms, 24 k-points, light settings) on 16 vCPUs, summing to 9.1 min.", "Our DFT code, r²SCAN+U+rVV10 search for the lowest filling of the orbitals, 3 runs (spin-polarised, light settings): from 2.6 min (22 atoms, 4 k-points) to 13 min (11 atoms, 9 k-points) on 4 vCPUs (Intel Xeon), summing to 24 min.", "Our DFT code, r²SCAN+U+rVV10 relaxation, 9 runs (spin-polarised): from 17 s (11 atoms, 30 k-points, 2 steps) to 3.1 min (22 atoms, 24 k-points, 7 steps) on 16 vCPUs (Intel Xeon), summing to 10 min.", "Our DFT code, r²SCAN+U+rVV10 single point with band energies, 4 runs (22 atoms, spin-polarised): from 50 s (18 k-points, bands at 13 k-points) to 4.8 min (72 k-points, bands at 104 k-points) on 16 vCPUs, summing to 9.4 min.", "Our DFT code, r²SCAN+U+rVV10+SOC single point with band energies (22 atoms, 18 k-points, bands at 13 k-points): 2.7 min on 16 vCPUs (Intel Xeon).", "Together these used 11 vCPU-hours."]}}